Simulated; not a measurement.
{"formula": "Cs6Au2I3Cl", "space_group": "C2/m", "property": "Mössbauer parameters", "of": {"nucleus": "197Au"}, "method": {"name": "r²SCAN+rVV10", "program": "dft", "known_error": "Those of linear gold(I) were 11 to 38% too small, and those of square-planar gold(III) up to 1.9 mm/s off, most of all where the measured one is near zero."}, "notes": ["Spin–orbit coupling is left out, which can move the gradients at and beside Au and I. In our tests it moved some heavy elements' by next to nothing, and Bi's in Bi₂Se₃ by over half.", "The line was fitted to shifts from −1.47 to +2.45 mm/s, so one outside that range may be further off.", "The remaining notes are on the crystal's structure and ground state.", "In our tests on compounds of Rh, Ir, Pd, Pt or Au with oxygen or a halogen, the gap in r²SCAN+rVV10 was typically 30 to 50% narrower than HSE06's, which may itself be too wide.", "With spin–orbit coupling a gap in r²SCAN+rVV10 is usually too narrow, so it needn't be nearer the real one than the gap without."], "structure": {"cell": {"a": 9.026, "b": 15.628, "c": 9.007, "beta": 109.5}, "sites": [["Cs", "4i", 0.2509, 0, 0.2289], ["Cs", "8j", 0.2379, 0.3371, 0.2256], ["Au", "4g", 0, 0.1658, 0], ["I", "2c", 0, 0, 0.5], ["I", "4h", 0, 0.3297, 0.5], ["Cl", "2b", 0, 0.5, 0]], "relaxed_in": "r²SCAN+rVV10", "starting_structure": "a calculated one from the Alexandria database"}, "values": {"sites": {"Au": {"isomer_shift_mm_per_s": null, "quadrupole_splitting_mm_per_s": -0.19, "Vzz_1e21_V_per_m2": -1.77, "asymmetry": 0.03, "Vzz_axis": "at 57° to its shortest bond (to Cs)"}}}, "ground_state": {"method": "r²SCAN+rVV10", "program": "dft", "energy_above_hull_meV_per_atom": 71, "magnetic_order": "none"}, "notes_on_the_results": {"notes": ["The parameters are for atoms at rest. Velocities are for the γ ray of 77.3 keV. The splitting has the sign of eQVzz, for the ground level's tabulated quadrupole moment Q of +547 mb (Stone, IAEA, INDC(NDS)-0833, 2021).", "At Au the isomer shift comes out as +8.72 mm/s.", "By Löwdin's projections in the DFT code, Au's d orbitals hold 9.84 electrons, and dxy + dx²−y² − (dxz + dyz)/2 − dz² is −0.01, with z along the axis of Vzz. These counts move charge from anions to cations, so they compare only between sites with like neighbours, and to about 0.03 electron. A positive imbalance makes Vzz more positive, but uneven p orbitals, which aren't counted, often outweigh it.", "The isomer shift is against a source in Pt, from the density at the nucleus by a straight line that is fitted to the measured shifts of 12 sites. It misses those by nearly a fifth of their range, so the shift isn't given as a value."]}, "run_times": {"this_property": ["r²SCAN+rVV10 single point with electric field gradients (12 atoms, 4×4×4 k-mesh): 55 s on 4 vCPUs (Intel Xeon).", "r²SCAN+rVV10 single point (12 atoms, 4×4×4 k-mesh): 33 s on 16 vCPUs (Intel Xeon).", "Together these used 12 vCPU-minutes."]}}